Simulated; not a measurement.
{"series": "Gases in organosilicate glass (SiCOH) with one methyl group to each Si", "what_changes": "the gas", "about": "These values are gathered from the members' own records, and the series may have further members that aren't given here. A pair of members is compared in the methods that have both. The methods disagree on it if two put it in opposite orders, each by more than any stated margin, and it's otherwise too close to tell if one is within that margin. Signs are counted likewise. A percentage is null where the mean size is within the margin. Agreement between methods doesn't show that they're right.", "quantities": [{"quantity": "the energy of solution at the lowest site, above the free gas, in eV", "methods_and_checks": ["Plane-wave PAW DFT in VASP 6.6.1, at Γ, as medians over up to five periodic amorphous cells of about 100 to 150 atoms, each with one whole, neutral molecule or atom of the gas. The cells were quenched by a learned potential, or built by bond switching with an assumed chemistry, and then relaxed by DFT. A learned potential proposed the sites and paths, with N₂ standing in for O₂ and NO, and r²SCAN+rVV10 converged those that decide. The other methods are single points at its structures, and r²SCAN alone lacks long-range dispersion. There is no zero-point or thermal term. Only the whole gas is followed. One that reacts with a film may be held more tightly, or pass through in another form, which these values leave out. r²SCAN+rVV10's medians, with zero-point energy, were compared with measurements by marks that were set beforehand. For He, Ne, H₂, O₂, Ar and N₂ in plain, melt-quenched amorphous SiO₂ they're 0.07 eV from silica glass's heats of solution on average, and five bind too strongly. That passes the mark of 0.1 eV, but is 64% of their mean size, so it shows little more than that they're small. SiO₂ of ordinary density that was built by bond switching does the same. No other member was checked."], "members": [{"member": "He", "note": "In 5 of 5 cells, r²SCAN+rVV10 gives -0.03, -0.02, -0.03, -0.03 and -0.02."}, {"member": "Ne", "note": "In 5 of 5 cells, r²SCAN+rVV10 gives -0.14, -0.12, -0.13, -0.12 and -0.12.", "rev-vdW-DF2": -0.09}, {"member": "Ar", "note": "In 5 of 5 cells, r²SCAN+rVV10 gives -0.22, -0.15, -0.21, -0.18 and -0.18."}, {"member": "Kr", "note": "In 5 of 5 cells, r²SCAN+rVV10 gives -0.22, -0.16, -0.25, -0.20 and -0.18."}, {"member": "Xe", "note": "In 5 of 5 cells, r²SCAN+rVV10 gives -0.15, -0.13, -0.28, -0.21 and -0.18.", "rev-vdW-DF2": -0.1}, {"member": "H₂", "note": "In 5 of 5 cells, r²SCAN+rVV10 gives -0.11, -0.08, -0.11, -0.09 and -0.11."}, {"member": "HF", "note": "In 5 of 5 cells, r²SCAN+rVV10 gives -0.58, -0.53, -0.57, -0.57 and -0.57."}, {"member": "H₂O", "note": "In 5 of 5 cells, r²SCAN+rVV10 gives -0.56, -0.47, -0.58, -0.57 and -0.58.", "PBE0-D3(BJ)": -0.5}, {"member": "NH₃", "note": "In 5 of 5 cells, r²SCAN+rVV10 gives -0.47, -0.38, -0.43, -0.38 and -0.43.", "rev-vdW-DF2": -0.38, "PBE0-D3(BJ)": -0.38, "r²SCAN": -0.22}, {"member": "CH₄", "note": "In 5 of 5 cells, r²SCAN+rVV10 gives -0.28, -0.24, -0.29, -0.24 and -0.22."}, {"member": "CO", "note": "In 5 of 5 cells, r²SCAN+rVV10 gives -0.26, -0.20, -0.25, -0.22 and -0.26.", "PBE0-D3(BJ)": -0.22}, {"member": "N₂", "note": "In 5 of 5 cells, r²SCAN+rVV10 gives -0.23, -0.17, -0.22, -0.19 and -0.21."}, {"member": "NO", "note": "In 5 of 5 cells, r²SCAN+rVV10 gives -0.29, -0.24, -0.30, -0.27 and -0.28."}, {"member": "O₂", "note": "In 5 of 5 cells, r²SCAN+rVV10 gives -0.25, -0.21, -0.26, -0.23 and -0.22."}, {"member": "HCl", "note": "In 5 of 5 cells, r²SCAN+rVV10 gives -0.48, -0.35, -0.49, -0.42 and -0.45.", "r²SCAN": -0.22}, {"member": "CO₂", "note": "In 5 of 5 cells, r²SCAN+rVV10 gives -0.39, -0.34, -0.42, -0.42 and -0.40."}, {"member": "Cl₂", "note": "In 5 of 5 cells, r²SCAN+rVV10 gives -0.37, -0.38, -0.50, -0.43 and -0.44. Doubts: the gas often reacted with the film in the learned potential."}]}, {"quantity": "the barrier to permeation, which is the highest energy on the lowest endless path minus the free gas's, in eV", "methods_and_checks": ["Plane-wave PAW DFT in VASP 6.6.1, at Γ, as medians over up to five periodic amorphous cells of about 100 to 150 atoms, each with one whole, neutral molecule or atom of the gas. The cells were quenched by a learned potential, or built by bond switching with an assumed chemistry, and then relaxed by DFT. A learned potential proposed the sites and paths, with N₂ standing in for O₂ and NO, and r²SCAN+rVV10 converged those that decide. The other methods are single points at its structures, and r²SCAN alone lacks long-range dispersion. There is no zero-point or thermal term. Only the whole gas is followed. One that reacts with a film may be held more tightly, or pass through in another form, which these values leave out. r²SCAN+rVV10's medians, with zero-point energy, were compared with measurements by marks that were set beforehand. Plain, melt-quenched amorphous SiO₂ passes, against silica glass. For He, Ne, H₂, O₂, Ar and N₂ the barriers to diffusion are off by 0.11 eV (14%) on average, and the permeabilities, at 200 to 1,000 °C, by a factor of 5. With Kr too, the permeabilities' activation energies are off by 0.16 eV (19%). Ar's barriers are too high, and O₂'s and N₂'s too low. SiO₂ of ordinary density that was built by bond switching is too open: its permeabilities are about 30 times too high, and their activation energies just miss their mark of 25%. A looser set of four barriers to diffusion, whose real films may differ from these cells, is off by 44%, and misses its mark of 35%. He's in amorphous ZrSiO₄ is within 1%, and water's is too low by under 10% in SiO₂ and by about a quarter in porous SiCOH, but H₂'s in hydrogenated carbon is six times too high. Against membranes that probably have pores or defects, with no mark, the activation energies of He and H₂ in SiC:H are six to eight times too high, and in the most methylated SiCOH, He's is about 20% too high and CO₂'s a third of the measured one. So a deposited film may pass a gas far more easily than these cells do. No other member was checked."], "members": [{"member": "He", "note": "In 5 of 5 cells, r²SCAN+rVV10 gives 0.09, 0.24, 0.18, 0.07 and 0.19."}, {"member": "Ne", "note": "In 5 of 5 cells, r²SCAN+rVV10 gives 0.01, 0.21, 0.13, 0.02 and 0.17. Doubts: a lower path may have been missed; a relaxation failed; a cell's highest top wasn't reached."}, {"member": "Ar", "note": "In 5 of 5 cells, r²SCAN+rVV10 gives 0.26, 0.44, 0.21, 0.14 and 0.25. Doubts: a lower path may have been missed; a cell's value may be too low."}, {"member": "Kr", "note": "In 5 of 5 cells, r²SCAN+rVV10 gives 0.36, 0.69, 0.32, 0.19 and 0.25. Doubts: a lower path may have been missed; a relaxation failed; a cell's value is only a lower bound; a cell's value may be too low."}, {"member": "Xe", "note": "In 5 of 5 cells, r²SCAN+rVV10 gives 0.42, 0.96, 0.44, 0.24 and 0.39. Doubts: a lower path may have been missed; a relaxation failed; a cell's value may be too low.", "rev-vdW-DF2": 0.55, "r²SCAN": 0.75}, {"member": "H₂", "note": "In 5 of 5 cells, r²SCAN+rVV10 gives 0.06, 0.27, 0.17, 0.07 and 0.14."}, {"member": "HF", "note": "In 5 of 5 cells, r²SCAN+rVV10 gives -0.16, -0.04, -0.23, -0.18 and -0.19. Doubts: a lower path may have been missed; a cell's value may be too low.", "PBE0-D3(BJ)": -0.09}, {"member": "H₂O", "note": "In 5 of 5 cells, r²SCAN+rVV10 gives -0.14, 0.01, -0.14, -0.16 and -0.24. Doubts: a lower path may have been missed."}, {"member": "NH₃", "note": "In 5 of 5 cells, r²SCAN+rVV10 gives 0.00, 0.23, -0.03, -0.03 and -0.04. Doubts: a relaxation failed; a cell's highest top wasn't reached; a lower path may have been missed; a cell's value may be too low.", "PBE0-D3(BJ)": 0.0}, {"member": "CH₄", "note": "In 5 of 5 cells, r²SCAN+rVV10 gives 0.28, 0.52, 0.30, 0.06 and 0.25. Doubts: a relaxation failed; a lower path may have been missed; a cell's value may be too low."}, {"member": "CO", "note": "In 4 of 5 cells, r²SCAN+rVV10 gives 0.15, 0.40, 0.12 and 0.05. Doubts: the cells with no path may be the higher ones; a lower path may have been missed; a relaxation failed."}, {"member": "N₂", "note": "In 5 of 5 cells, r²SCAN+rVV10 gives 0.20, 0.42, 0.17, 0.08 and 0.25. Doubts: a relaxation failed; a lower path may have been missed; a cell's value may be too low."}, {"member": "NO", "note": "In 5 of 5 cells, r²SCAN+rVV10 gives 0.08, 0.27, 0.04, -0.02 and 0.11. Doubts: a lower path may have been missed; a cell's highest top wasn't reached; a relaxation failed; a cell's value may be too low."}, {"member": "O₂", "note": "In 5 of 5 cells, r²SCAN+rVV10 gives 0.07, 0.31, 0.06, -0.01 and 0.07. Doubts: a lower path may have been missed; a relaxation failed; a cell's value is only a lower bound; a cell's value may be too low."}, {"member": "HCl", "note": "In 5 of 5 cells, r²SCAN+rVV10 gives 0.05, 0.31, 0.02, 0.03 and 0.03. Doubts: a lower path may have been missed; a cell's value may be too low."}, {"member": "CO₂", "note": "In 5 of 5 cells, r²SCAN+rVV10 gives 0.03, 0.37, -0.01, -0.08 and 0.01. Doubts: a lower path may have been missed; a cell's value may be too low.", "PBE0-D3(BJ)": 0.1}, {"member": "Cl₂", "note": "In 5 of 5 cells, r²SCAN+rVV10 gives 0.06, 0.96, 0.35, 0.31 and 0.47. Doubts: the gas often reacted with the film in the learned potential; a relaxation failed; a cell's highest top wasn't reached; a lower path may have been missed; a cell's value may be too low.", "r²SCAN": 0.78}]}, {"quantity": "the barrier to diffusion, which is the highest energy on the lowest endless path minus the lowest site's, in eV", "methods_and_checks": ["Plane-wave PAW DFT in VASP 6.6.1, at Γ, as medians over up to five periodic amorphous cells of about 100 to 150 atoms, each with one whole, neutral molecule or atom of the gas. The cells were quenched by a learned potential, or built by bond switching with an assumed chemistry, and then relaxed by DFT. A learned potential proposed the sites and paths, with N₂ standing in for O₂ and NO, and r²SCAN+rVV10 converged those that decide. The other methods are single points at its structures, and r²SCAN alone lacks long-range dispersion. There is no zero-point or thermal term. Only the whole gas is followed. One that reacts with a film may be held more tightly, or pass through in another form, which these values leave out. r²SCAN+rVV10's medians, with zero-point energy, were compared with measurements by marks that were set beforehand. Plain, melt-quenched amorphous SiO₂ passes, against silica glass. For He, Ne, H₂, O₂, Ar and N₂ the barriers to diffusion are off by 0.11 eV (14%) on average, and the permeabilities, at 200 to 1,000 °C, by a factor of 5. With Kr too, the permeabilities' activation energies are off by 0.16 eV (19%). Ar's barriers are too high, and O₂'s and N₂'s too low. SiO₂ of ordinary density that was built by bond switching is too open: its permeabilities are about 30 times too high, and their activation energies just miss their mark of 25%. A looser set of four barriers to diffusion, whose real films may differ from these cells, is off by 44%, and misses its mark of 35%. He's in amorphous ZrSiO₄ is within 1%, and water's is too low by under 10% in SiO₂ and by about a quarter in porous SiCOH, but H₂'s in hydrogenated carbon is six times too high. Against membranes that probably have pores or defects, with no mark, the activation energies of He and H₂ in SiC:H are six to eight times too high, and in the most methylated SiCOH, He's is about 20% too high and CO₂'s a third of the measured one. So a deposited film may pass a gas far more easily than these cells do. No other member was checked."], "members": [{"member": "He", "note": "In 5 of 5 cells, r²SCAN+rVV10 gives 0.13, 0.26, 0.21, 0.10 and 0.21."}, {"member": "Ne", "note": "In 5 of 5 cells, r²SCAN+rVV10 gives 0.15, 0.33, 0.26, 0.14 and 0.30. Doubts: a lower path may have been missed; a relaxation failed; a cell's highest top wasn't reached."}, {"member": "Ar", "note": "In 5 of 5 cells, r²SCAN+rVV10 gives 0.48, 0.59, 0.42, 0.32 and 0.43. Doubts: a lower path may have been missed; a cell's value may be too low."}, {"member": "Kr", "note": "In 5 of 5 cells, r²SCAN+rVV10 gives 0.58, 0.84, 0.57, 0.39 and 0.43. Doubts: a lower path may have been missed; a relaxation failed; a cell's value is only a lower bound; a cell's value may be too low.", "rev-vdW-DF2": 0.63}, {"member": "Xe", "note": "In 5 of 5 cells, r²SCAN+rVV10 gives 0.57, 1.10, 0.72, 0.45 and 0.58. Doubts: a lower path may have been missed; a relaxation failed; a cell's value may be too low.", "rev-vdW-DF2": 0.64, "PBE0-D3(BJ)": 0.55}, {"member": "H₂", "note": "In 5 of 5 cells, r²SCAN+rVV10 gives 0.18, 0.34, 0.27, 0.16 and 0.24."}, {"member": "HF", "note": "In 5 of 5 cells, r²SCAN+rVV10 gives 0.42, 0.49, 0.33, 0.39 and 0.38. Doubts: a lower path may have been missed; a cell's value may be too low."}, {"member": "H₂O", "note": "In 5 of 5 cells, r²SCAN+rVV10 gives 0.42, 0.49, 0.44, 0.41 and 0.34. Doubts: a lower path may have been missed."}, {"member": "NH₃", "note": "In 5 of 5 cells, r²SCAN+rVV10 gives 0.47, 0.61, 0.40, 0.34 and 0.39. Doubts: a relaxation failed; a cell's highest top wasn't reached; a lower path may have been missed; a cell's value may be too low.", "PBE0-D3(BJ)": 0.38, "r²SCAN": 0.38}, {"member": "CH₄", "note": "In 5 of 5 cells, r²SCAN+rVV10 gives 0.56, 0.76, 0.59, 0.30 and 0.47. Doubts: a relaxation failed; a lower path may have been missed; a cell's value may be too low."}, {"member": "CO", "note": "In 4 of 5 cells, r²SCAN+rVV10 gives 0.41, 0.60, 0.37 and 0.26. Doubts: the cells with no path may be the higher ones; a lower path may have been missed; a relaxation failed."}, {"member": "N₂", "note": "In 5 of 5 cells, r²SCAN+rVV10 gives 0.42, 0.59, 0.39, 0.27 and 0.46. Doubts: a relaxation failed; a lower path may have been missed; a cell's value may be too low."}, {"member": "NO", "note": "In 5 of 5 cells, r²SCAN+rVV10 gives 0.36, 0.51, 0.35, 0.25 and 0.39. Doubts: a lower path may have been missed; a cell's highest top wasn't reached; a relaxation failed; a cell's value may be too low."}, {"member": "O₂", "note": "In 5 of 5 cells, r²SCAN+rVV10 gives 0.32, 0.51, 0.32, 0.23 and 0.29. Doubts: a lower path may have been missed; a relaxation failed; a cell's value is only a lower bound; a cell's value may be too low.", "rev-vdW-DF2": 0.38}, {"member": "HCl", "note": "In 5 of 5 cells, r²SCAN+rVV10 gives 0.53, 0.67, 0.51, 0.45 and 0.48. Doubts: a lower path may have been missed; a cell's value may be too low."}, {"member": "CO₂", "note": "In 5 of 5 cells, r²SCAN+rVV10 gives 0.42, 0.72, 0.42, 0.33 and 0.41. Doubts: a lower path may have been missed; a cell's value may be too low."}, {"member": "Cl₂", "note": "In 5 of 5 cells, r²SCAN+rVV10 gives 0.43, 1.34, 0.85, 0.74 and 0.91. Doubts: the gas often reacted with the film in the learned potential; a relaxation failed; a cell's highest top wasn't reached; a lower path may have been missed; a cell's value may be too low.", "rev-vdW-DF2": 0.93, "PBE0-D3(BJ)": 0.89}]}]}